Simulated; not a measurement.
{"formula": "ZrPdGa", "space_group": "P6_3/mmc", "property": "relaxed structure and formation energy", "method": {"name": "r²SCAN", "program": "dft", "known_error": "On alloys and other crystals with few anions or none in our tests, it missed measured formation enthalpies by 0.05 eV per atom and volumes by 1.5% on average. Its competing phases and elements may have used any of our builds. Put on one zero, their energies agreed within 0.13 meV per atom in nine of ten, but about one magnetic run in fifty ended in another state."}, "notes": ["A learned potential took the relaxation's first steps, and DFT finished it. No distortion of lower symmetry was looked for, except any that an order of spins or orbitals brings, so the crystal may be unstable against one.", "The hull is built from a list of measured and predicted phases of these elements, in the same method. Most of those were relaxed by a learned potential and then loosely by DFT, which in a few left the potential's cell as it was.", "In our tests the cohesive energies of 22 transition metals missed by 0.4 eV per atom on average, and a compound carries its elements' errors in proportion.", "The states at the Fermi level are averaged over about 0.1 eV.", "The formation energy is relative to ω-Zr (lower in r²SCAN than its usual form), fcc Pd (ferromagnetic in r²SCAN, unlike the real metal; the moments lower that metal by about 10 meV per Pd atom) and α-Ga."], "caution": "Some of these results are doubtful; see the notes after them.", "values": {"formation_energy_eV_per_atom": -0.768, "energy_above_hull_meV_per_atom": 46, "cohesive_energy_eV_per_atom": 4.98, "band_gap_eV": 0.0, "states_at_fermi_level_per_eV_per_atom": 0.47, "unenhanced_sommerfeld_coefficient_mJ_per_K2_per_mol_of_atoms": 1.11, "density_g_per_cm3": 8.66, "volume_Å3_per_atom": 17.1, "magnetic_order": "antiferromagnetic", "kind_of_order_is_decided_in_this_method": false, "net_moment_μB_per_formula_unit": 0.0, "dimensions_of_bonding": 3, "is_polar": false, "nearest_neighbours_Å": {"Pd–Ga": 2.59, "Zr–Zr": 2.94}, "neighbours": {"Zr": "2 Zr at 2.94 Å, 6 Ga at 2.98 Å and 6 Pd at 2.98 Å", "Pd": "5 Ga (3 at 2.59 and 2 at 2.94 Å) and 6 Zr at 2.98 Å", "Ga": "5 Pd (3 at 2.59 and 2 at 2.94 Å) and 6 Zr at 2.98 Å"}, "shortest_distances_of_other_pairs_Å": {"Pd–Pd": 3.92, "Ga–Ga": 3.92}, "lowest_mixture_of_other_formulas": [{"formula": "Zr2PdGa2", "space_group": "P4/mbm", "share_of_atoms": 0.556, "formation_energy_eV_per_atom": -0.766, "structure_is_from": "Alexandria"}, {"formula": "Pd2ZrGa", "space_group": "P6_3/mmc", "share_of_atoms": 0.444, "formation_energy_eV_per_atom": -0.784, "structure_is_from": "Alexandria"}], "energy_above_that_mixture_meV_per_atom": 6}, "structure": {"cell": {"a": 4.486, "c": 5.887}, "sites": [["Zr", "2a", 0, 0, 0], ["Pd", "2c", "1/3", "2/3", 0.25], ["Ga", "2d", "1/3", "2/3", 0.75]], "relaxed_in": "r²SCAN", "before_relaxation": {"source": "a calculated one from the Alexandria database", "space_group": "P6_3/mmc", "cell": {"a": 4.558, "c": 5.77}, "sites": [["Zr", "2a", 0, 0, 0], ["Pd", "2c", "1/3", "2/3", 0.25], ["Ga", "2d", "1/3", "2/3", 0.75]]}}, "notes_on_the_results": {"notes": ["The crystal lies 46 meV per atom above another structure of this formula, one built by analogy with a form of HfPdGe, in space group P2_1/m. That structure has a formation energy of −0.814 eV per atom and 17.2 Å³ per atom, and is listed with 18 atoms in its primitive cell. On its own mesh of k-points, that structure's gap is zero in r²SCAN.", "The relaxed crystal is itself among the listed phases, one built by analogy with a form of TiPdGa.", "The magnetic order is undecided, since the lowest states are too close to rank with confidence. Only some starts reach its moments, and DFT often gives such a metal moments that the real one lacks, so this one's may not be real."]}, "run_times": {"relaxation_and_ground_state": ["The learned potential PET-MAD, first guess at the structure, which DFT may not use (6 atoms): 16 s on 4 vCPUs (Intel Xeon).", "r²SCAN single point, 16 runs: from 10 s (6 atoms, 384 k-points, light settings) to 1.7 min (12 atoms, 192 k-points, spin-polarised, light settings) on 4 vCPUs (Intel Xeon), summing to 8.4 min.", "r²SCAN single point (24 atoms, 96 k-points, spin-polarised, light settings): 66 s on 16 vCPUs (Intel Xeon).", "r²SCAN relaxation (6 atoms, 486 k-points, 6 steps): 16 s on 4 vCPUs (Intel Xeon).", "r²SCAN relaxation, 6 runs: from 5 s (6 atoms, 12×12×12 k-mesh, 5 steps) to 2.9 min (12 atoms, 864 k-points, spin-polarised, 5 steps) on 16 vCPUs, summing to 6.1 min.", "r²SCAN single point with band energies (12 atoms, 864 k-points, bands at 193 k-points, spin-polarised): 1.9 min on 16 vCPUs (Intel Xeon).", "Together these used 3.0 vCPU-hours."]}}